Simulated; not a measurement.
{"formula": "Ca5Al2", "space_group": "Ibam", "property": "plasma frequency and Fermi velocity", "method": {"name": "r²SCAN", "program": "The DFT code and BoltzTraP2 26.3.1", "known_error": "In our tests on 28 metals, its plasma frequencies missed the measured ones by 13% in the median and were mostly too high, most of all in the magnets Fe and FeSn, at 1.7 and 2.6 times the measured."}, "notes": ["BoltzTraP2 interpolated the bands from 593 irreducible k-points. The sums over the Fermi surface are at 300 K, without spin–orbit coupling. The plasma frequency is Drude's, unscreened. All electrons are taken to have one mean free path λ, which isn't calculated. Correlations that make electrons heavier are left out."], "structure": {"cell": {"a": 7.873, "b": 15.948, "c": 7.136}, "sites": [["Ca", "4a", 0, 0, 0.25], ["Ca", "8g", 0, 0.2328, 0.25], ["Ca", "8j", 0.149, 0.4176, 0], ["Al", "8j", 0.2462, 0.6227, 0]], "relaxed_in": "r²SCAN", "starting_structure": "a calculated one from the Alexandria database"}, "values": {"plasma_frequency_eV": 1.38, "rms_fermi_velocity_1e5_m_per_s": 2.61, "resistivity_times_mean_free_path_1e-16_ohm_m2": 78.0, "lowest_plasma_frequency_eV": 0.95, "highest_plasma_frequency_eV": 1.59, "resistivity_times_mean_free_path_along_best_axis_1e-16_ohm_m2": 56.8, "resistivity_times_mean_free_path_along_worst_axis_1e-16_ohm_m2": 177}, "ground_state": {"method": "r²SCAN", "program": "dft", "energy_above_hull_meV_per_atom": 24, "magnetic_order": "none"}, "notes_on_the_results": {"notes": ["The plasma frequency is 1.59 eV along c, 1.50 along a and 0.95 along b, with a root mean square of 1.38. On their own k-mesh, these sums have 0.34 states per eV and atom at the Fermi level.", "The resistivity times λ is 56.8 × 10⁻¹⁶ Ω m² along c, 65.8 along a and 177 along b, with a harmonic mean of 78.0."]}, "run_times": {"this_property": ["r²SCAN single point with band energies, 7 runs (14 atoms, 96 k-points): from 7 s (bands at 40 k-points) to 30 s (bands at 593 k-points) on 16 vCPUs (AMD EPYC), summing to 2.3 min.", "BoltzTraP2, band interpolation and Boltzmann transport, 4 runs (14 atoms): from 3 s (10 bands, 40 irreducible k-points) to 6 s (11 bands, 593 irreducible k-points) on 4 vCPUs (AMD EPYC), summing to 15 s.", "Together these used 38 vCPU-minutes."]}}